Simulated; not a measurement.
{"formula": "LiBaLaTe3", "space_group": "Cmcm", "property": "relaxed structure and formation energy", "method": {"name": "r²SCAN+rVV10", "program": "dft"}, "notes": ["A learned potential took the relaxation's first steps, and DFT finished it. No distortion of lower symmetry was looked for, except any that an order of spins or orbitals brings, so the crystal may be unstable against one.", "The values with spin–orbit coupling rest on a further run, with no atom moved. All the others leave it out.", "The hull is built from a list of measured and predicted phases of these elements, in the same method. Most of those were relaxed by a learned potential and then loosely by DFT, which in a few left the potential's cell as it was.", "A label such as Te1 counts that element's sites, in the structure's order.", "The gap in r²SCAN+rVV10 is typically 20 to 30% too narrow, by our tests.", "With spin–orbit coupling a gap in r²SCAN+rVV10 is usually too narrow, so it needn't be nearer the real one than the gap without."], "caution": "Some of these results are doubtful; see the notes after them.", "structure": {"cell": {"a": 4.649, "b": 14.921, "c": 11.92}, "sites": [["Li", "4c", 0, 0.4727, 0.25], ["Ba", "4c", 0, 0.7502, 0.25], ["La", "4a", 0, 0, 0], ["Te", "4c", 0, 0.0765, 0.25], ["Te", "8f", 0, 0.3597, 0.0663]], "relaxed_in": "r²SCAN+rVV10", "before_relaxation": {"source": "a calculated one from the Alexandria database", "space_group": "Cmcm", "cell": {"a": 4.676, "b": 15.104, "c": 12.012}, "sites": [["Li", "4c", 0, 0.4743, 0.25], ["Ba", "4c", 0, 0.7512, 0.25], ["La", "4a", 0, 0, 0], ["Te", "4c", 0, 0.0768, 0.25], ["Te", "8f", 0, 0.3617, 0.0671]]}}, "values": {"formation_energy_eV_per_atom": -1.791, "energy_above_hull_meV_per_atom": 0, "cohesive_energy_eV_per_atom": 4.39, "band_gap_eV": 1.49, "gap_is_direct": false, "least_direct_gap_eV": 1.67, "density_g_per_cm3": 5.35, "volume_Å3_per_atom": 34.45, "magnetic_order": "none", "formation_energy_with_spin_orbit_eV_per_atom": -1.785, "band_gap_with_spin_orbit_eV": 1.25, "least_direct_gap_with_spin_orbit_eV": 1.55, "dimensions_of_bonding": 3, "is_polar": false, "nearest_neighbours_Å": {"Li–Te": 2.76, "La–Te": 3.19, "Ba–Te": 3.48}, "neighbours": {"Li": "4 Te (2 at 2.76 and 2 at 2.79 Å) [LiTe₄ tetrahedron, angles 105 to 113°]", "Ba": "8 Te (2 at 3.48, 4 at 3.59 and 2 at 4.11 Å) and 3 Li (2 at 4.05 and 1 at 4.14 Å) [1 more Te at 4.87 Å]", "La": "6 Te (2 at 3.19 and 4 at 3.23 Å) [LaTe₆ octahedron]", "Te1": "2 Li at 2.79 Å (113° apart), 2 La at 3.19 Å and 2 Ba at 3.48 Å", "Te2": "1 Li at 2.76 Å, 2 La at 3.23 Å and 3 Ba (2 at 3.59 and 1 at 4.11 Å)"}, "shortest_distances_of_other_pairs_Å": {"Li–La": 3.8}, "lowest_mixture_of_other_formulas": [{"formula": "BaLa2Te4", "space_group": "I-42d", "share_of_atoms": 0.583, "formation_energy_eV_per_atom": -1.958, "structure_is_by_analogy": true}, {"formula": "Li2Te", "space_group": "Fm-3m", "share_of_atoms": 0.25, "formation_energy_eV_per_atom": -1.178, "structure_is_from": "the Materials Project"}, {"formula": "BaTe", "space_group": "Fm-3m", "share_of_atoms": 0.167, "formation_energy_eV_per_atom": -2.114, "structure_is_from": "the Materials Project"}], "energy_above_that_mixture_meV_per_atom": -2}, "notes_on_the_results": {"notes": ["Through its 4 Te, Li shares edges with 3 Ba and 4 La, and corners with 2 Li (Li–Te–Li 113°) and 4 Ba. Through its 8 Te, Ba shares faces with 2 Ba, edges with 3 Li, 4 Ba and 6 La, and corners with 4 Li and 4 La. Through its 6 Te, La shares edges with 4 Li, 6 Ba and 2 La, and corners with 4 Ba and 2 La (La–Te–La 138°).", "The formation energy is relative to bcc Li, bcc Ba, double hcp La and trigonal Te.", "Another structure of this formula, one from OQMD in space group Pnma, lies 1 meV per atom below the crystal, which counts as a tie, and has nearly the same volume.", "No moments survive from a start with parallel spins.", "The band gap is indirect, from Γ to the zone-boundary point k = (0, 1, 0). The least direct gap lies at the zone-boundary point k = (0, 1, 0). Here k is in the reciprocal axes of the conventional cell."], "on_the_method": {"known_error": "On compounds with a large volume per atom in our tests, it missed measured formation enthalpies by 0.06 eV per atom and volumes by 1.7% on average. Its competing phases and elements may have used any of our builds. Put on one zero, their energies agreed within 0.13 meV per atom in nine of ten, but about one magnetic run in fifty ended in another state."}}, "run_times": {"relaxation_and_ground_state": ["The learned potential PET-MAD, first guess at the structure, which DFT may not use (12 atoms): 10 s on 4 vCPUs (Intel Xeon).", "r²SCAN+rVV10 single point, 3 runs (12 atoms): from 14 s (20 k-points) to 24 s (24 k-points, spin-polarised) on 4 vCPUs (Intel Xeon), summing to 61 s.", "r²SCAN+rVV10 relaxation (12 atoms, 24 k-points, 5 steps): 32 s on 4 vCPUs (Intel Xeon).", "r²SCAN+rVV10 single point with band energies (12 atoms, 24 k-points, bands at 49 k-points): 11 s on 16 vCPUs (Intel Xeon).", "r²SCAN+rVV10 single point with band energies (12 atoms, 24 k-points, bands at 8 k-points): 21 s on 4 vCPUs (Intel Xeon).", "r²SCAN+rVV10+SOC single point with band energies, 2 runs (12 atoms, 20 k-points): 21 s (bands at 9 k-points) and 27 s (with a search for the band edges over many further k-points) on 16 vCPUs (Intel Xeon).", "Together these used 24 vCPU-minutes."]}}